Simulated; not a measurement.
{"formula": "NiAu6Zn5", "space_group": "Immm", "property": "Bader charges", "method": {"name": "r²SCAN, with Bader's analysis of the density", "program": "our DFT code", "known_error": "In our tests on over 100 crystals, our DFT code's and VASP's mean charges of an element differed by 0.01 e in the median, and by about 0.3 e at most, in perchlorates, where our DFT code's match a calculation with all the electrons."}, "notes": ["A Bader charge is not an oxidation state: in a salt it's usually smaller, and in an alloy it also counts how the atoms share the space.", "Our own script averages the atoms' charges, and gives any maximum of the density on a bond between two like atoms of a non-metal or metalloid to those atoms.", "Electrons between the atoms, as in an electride, count as an atom's unless the density has a maximum there.", "The values leave out spin–orbit coupling."], "values": {"mean_charges_e": {"Ni": 0.28, "Au": -0.58, "Zn": 0.64}, "mean_basin_volumes_Å3": {"Ni": 11.3, "Au": 19.4, "Zn": 11.1}}, "structure": {"cell": {"a": 4.35, "b": 6.447, "c": 13.078}, "sites": [["Ni", "2a", 0, 0, 0], ["Au", "4h", 0, 0.2534, 0.5], ["Au", "8l", 0, 0.2476, 0.1653], ["Zn", "2d", 0.5, 0, 0.5], ["Zn", "4i", 0, 0, 0.3337], ["Zn", "4j", 0.5, 0, 0.1648]], "relaxed_in": "r²SCAN", "starting_structure": "a calculated one from the Alexandria database"}, "ground_state": {"method": "r²SCAN", "program": "our DFT code", "energy_above_hull_meV_per_atom": 32, "magnetic_order": "none"}, "run_times": {"this_property": ["Our DFT code, r²SCAN single point with Bader charges (12 atoms, 480 k-points): 46 s on 4 vCPUs (AMD EPYC)."]}}